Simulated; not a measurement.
{"formula": "BaGd2ZnO5", "space_group": "Pnma", "property": "relaxed structure and ground state", "method": {"name": "B3LYP", "program": "dft", "in_general": "The crystal is relaxed with density functional theory in a plane-wave PAW code, using B3LYP, a hybrid functional that was fitted to molecules, with a fifth of exact exchange, with spin. DFT starts from a learned potential's guess (PET-MAD or PET-OMat) where that lies near the starting structure, and from the starting structure too where the guess goes far. A few collinear magnetic orders are tried wherever a moment survives, and the relaxation keeps the starting symmetry unless such an order lowers it. All this is at 0 K, for perfectly ordered crystals, without zero-point energy, spin–orbit coupling, a Hubbard U or long-range dispersion forces. Here r²SCAN relaxes each crystal first and searches its magnetic orders. B3LYP then relaxes it again on a coarser k-mesh, and its energy is corrected to the usual mesh by the change that r²SCAN shows between the two. In HSE06, where we tested it, that leaves an error of about 2 meV per atom in an insulator, and up to 20 in a metal. Where both functionals give a crystal no moments and a gap of over 0.15 eV, and r²SCAN shows that the coarser mesh displaces its structure, that is corrected in the same way."}, "values": {"volume_Å3_per_atom": 14.79, "density_g_per_cm3": 7.45, "formation_energy_eV_per_atom": -3.061, "band_gap_eV": 4.98, "least_direct_gap_eV": 4.98, "magnetic_order": "antiferromagnetic", "net_spin_moment_μB_per_formula_unit": 0.0, "largest_atomic_spin_moment_μB": 6.88}, "structure": {"cell": {"a": 12.602, "b": 5.822, "c": 7.257}, "sites": [["Ba", "4c", 0.1011, 0.25, 0.0768], ["Gd", "4c", 0.2082, 0.25, 0.6163], ["Gd", "4c", 0.4259, 0.25, 0.8969], ["Zn", "4c", 0.3515, 0.25, 0.3079], ["O", "4c", 0.4016, 0.25, 0.568], ["O", "8d", 0.0669, 0.5044, 0.6635], ["O", "8d", 0.2248, 0.0033, 0.3525]], "relaxed_in": "B3LYP", "starting_structure": "a measured one from the Crystallography Open Database", "before_relaxation": {"space_group": "Pnma", "cell": {"a": 12.497, "b": 5.776, "c": 7.16}, "sites": [["Ba", "4c", 0.0994, 0.25, 0.0758], ["Gd", "4c", 0.2075, 0.25, 0.6194], ["Gd", "4c", 0.4253, 0.25, 0.898], ["Zn", "4c", 0.351, 0.25, 0.3095], ["O", "4c", 0.3993, 0.25, 0.5745], ["O", "8d", 0.0684, 0.5058, 0.6685], ["O", "8d", 0.2219, 0.0032, 0.3558]]}}, "measured": ["Measured at an unlisted temperature: a = 12.497 Å, b = 5.776 Å and c = 7.160 Å (Nakamura et al., Journal of the Ceramic Society of Japan 126, 292, 2018; COD 1549362). The relaxed volume is 3.0% larger. In the measured cell, the relaxed fractional coordinates put every atom within 0.06 Å of its measured place."], "notes_on_the_results": {"notes": ["Relaxed BaGd₂ZnO₅: space group Pnma, 36 atoms in the primitive cell, 14.79 Å³ per atom, 7.45 g/cm³", "Neighbours: Ba has 11 O at 2.72 to 3.37 Å and 1 Zn at 3.25 Å. Gd1 and Gd2 have 7 O at 2.34 to 2.46 Å and 1 Zn at 2.88 to 3.13 Å. Zn has 5 O (1 at 1.99, 2 at 2.05 and 2 at 2.17 Å) and 2 Gd at 2.88 and 3.13 Å [ZnO₅ square pyramid]. O1 has 1 Zn at 1.99 Å, 2 Gd at 2.41 and 2.46 Å and 3 Ba (1 at 2.72 and 2 at 2.91 Å). O2 and O3 have 1 Zn at 2.05 to 2.17 Å, 3 Gd at 2.34 to 2.43 Å and 2 Ba at 2.91 to 3.37 Å. The shortest Gd–Gd distance is 3.42 Å and Ba–Gd 3.60 Å.", "Formation energy: −3.061 eV per atom, from bcc Ba (space group Im-3m), ferromagnetic hcp Gd (space group P6_3/mmc), hcp Zn (space group P6_3/mmc) and O₂ molecules.", "Magnetism: undecided, since the lowest states are too close to rank with confidence. One has a net moment of 3.5 μB per formula unit, and the results here are for another, which is antiferromagnetic, with no net moment. That doubt is from r²SCAN's search. Spins are opposed in all of the Gd1–Gd2 pairs at 3.42 Å and in none at 3.56 Å. The spins form alternating (001) layers, 1.6 to 2.0 Å apart. The pairs that O bridges at over 140° are Gd–O–Gd at 4.77 Å (164°), all parallel. The moments within atomic spheres, whose radii are about 0.4 of each atom's shortest bond and so grow with it, are Gd1 ±6.87, Gd2 ±6.88 μB. r²SCAN searched the magnetic orders from 52 collinear starts, and its best with opposed spins was then relaxed in B3LYP, as were parallel spins. In B3LYP it lies 1.9 meV per Gd below them. In r²SCAN itself, the best order with opposed spins lies 3.1 meV per Gd below parallel spins.", "r²SCAN had relaxed the crystal to 14.28 Å³ per atom.", "Band gap (B3LYP): 4.98 eV, direct, at Γ. On this structure r²SCAN's gap is 3.49 eV, and direct."]}, "run_times": {"this_calculation": ["The learned potential PET-OMat, first guess at the structure, which DFT may not use (36 atoms): 7 s on 4 vCPUs (AMD EPYC).", "r²SCAN single point, 14 runs (36 atoms, spin-polarised): from 28 s (8 k-points) to 74 s (16 k-points) on 4 vCPUs (AMD EPYC), summing to 11 min.", "r²SCAN single point, 47 runs (spin-polarised): from 8 s (36 atoms, 18 k-points, light settings) to 80 s (36 atoms, 80 k-points) on 16 vCPUs, summing to 18 min.", "r²SCAN relaxation (36 atoms, 16 k-points, spin-polarised, 5 steps): 37 s on 16 vCPUs (AMD EPYC).", "B3LYP single point, 2 runs (36 atoms, 8 k-points, spin-polarised): 58 s to 2.6 min each on 16 vCPUs (AMD EPYC).", "PBEsol+U single point, 2 runs (36 atoms, 6 k-points, spin-polarised): 12 to 21 s each on 4 vCPUs (AMD EPYC).", "B3LYP single point, 2 runs (36 atoms, 8 k-points, spin-polarised): 5.0 to 5.9 min each on 16 vCPUs (AMD EPYC).", "B3LYP relaxation, 2 runs (36 atoms, 8 k-points, spin-polarised, 6 steps): 3.8 to 13 min each on 16 vCPUs.", "r²SCAN single point with band energies, 4 runs (36 atoms, 105 k-points, spin-polarised): from 73 s (bands at 15 k-points) to 5.0 min (bands at 58 k-points) on 16 vCPUs, summing to 9.4 min.", "B3LYP single point with band energies (36 atoms, 18 k-points, bands at 3 k-points, spin-polarised): 98 s on 32 vCPUs (AMD EPYC).", "Together these used 17 vCPU-hours."]}}